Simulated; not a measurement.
{"formula": "Ti5Ta2Pd", "space_group": "Fmm2", "property": "electric field gradients and quadrupole couplings", "method": {"name": "r²SCAN", "program": "our DFT code", "known_error": "In our tests on 74 crystals, none a known magnet or with a U, 83 quadrupole couplings lay typically 10% from the measured ones, but small ones can be far off, and in four salts with nearly degenerate d orbitals Fe's Mössbauer splittings were mostly 1.6 to 3 times too large."}, "notes": ["The gradients are for atoms at rest. Vzz is the tensor's principal value of largest size. A coupling is the size of eQVzz/h, for the isotope's tabulated quadrupole moment Q (Stone, IAEA, INDC(NDS)-0833, 2021). A site's number counts its element's sites in the structure's order.", "Spin–orbit coupling is left out, which can move the gradients at and beside Ta. In our tests it moved some heavy elements' by next to nothing, and Bi's in Bi₂Se₃ by over half.", "The gradient at Pd is what is left of large parts that cancel. In our repeats of gradients over 0.3 × 10²¹ V/m² that passed our other checks, our DFT code's and VASP's sizes differed by over a quarter at 3 of 36 sites of Pd and 12 of 55 of Pt.", "The gradients are those of the magnetic state, whose order, uneven filling of the orbitals or slight distortion can give a site a gradient or an asymmetry that the structure's symmetry forbids. Where it makes a site's atoms differ, the largest is given. An NQR line leaves out the hyperfine field of that order, which would split it."], "caution": "Some of these results are doubtful; see the notes after them.", "values": {"sites": {"Ti1": {"Vzz_1e21_V_per_m2": 3.96, "asymmetry": 0.04, "Vzz_axis": "along a", "isotope": "49Ti", "quadrupole_coupling_size_MHz": 23.7, "highest_NQR_line_MHz": 5.07}, "Ti2": {"Vzz_1e21_V_per_m2": 2.78, "asymmetry": 0.51, "Vzz_axis": "at 76° to its shortest bond (to Ta)", "isotope": "49Ti", "quadrupole_coupling_size_MHz": 16.6, "highest_NQR_line_MHz": 3.47}, "Ti3": {"Vzz_1e21_V_per_m2": 1.64, "asymmetry": 0.83, "Vzz_axis": "towards a neighbouring Ti", "isotope": "49Ti", "quadrupole_coupling_size_MHz": 9.79, "highest_NQR_line_MHz": 1.94}, "Ta": {"Vzz_1e21_V_per_m2": 22.2, "asymmetry": 0.35, "isotope": "181Ta", "quadrupole_coupling_size_MHz": 1700, "highest_NQR_line_MHz": 360}, "Pd": {"Vzz_1e21_V_per_m2": -1.18, "asymmetry": 0.99, "isotope": "105Pd", "quadrupole_coupling_size_MHz": 18.9, "highest_NQR_line_MHz": 5.01}}}, "structure": {"cell": {"a": 6.432, "b": 9.084, "c": 9.189}, "sites": [["Ti", "4a", 0, 0, 0], ["Ti", "8b", 0.25, 0.25, 0.0303], ["Ti", "8d", 0.2418, 0, 0.2706], ["Ta", "8c", 0, 0.2398, 0.7856], ["Pd", "4a", 0, 0, 0.5261]], "relaxed_in": "r²SCAN", "starting_structure": "a calculated one from the Alexandria database"}, "ground_state": {"method": "r²SCAN", "program": "our DFT code", "energy_above_hull_meV_per_atom": 104, "magnetic_order": "ferromagnetic", "kind_of_order_is_decided_in_this_method": false}, "notes_on_the_results": {"notes": ["At Ta and Pd, a coarser mesh of k-points may change the gradient by up to a quarter, or by 0.04 × 10²¹ V/m² where it is small.", "Where the asymmetry is near 1, Vzz's sign and axis say little.", "The remaining notes are on the crystal's structure and ground state.", "The magnetic order is undecided, since the lowest states are too close to rank with confidence. DFT often gives a metal weak moments that the real one lacks, so this one's may not be real."]}, "run_times": {"this_property": ["Our DFT code, r²SCAN single point with electric field gradients, 2 runs (8 atoms, spin-polarised): 2.1 min (2,916 k-points) and 2.3 min (1,372 k-points) on 16 vCPUs."]}}